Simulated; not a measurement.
{"series": "The ions of M(NtBu)Br3, in the gas", "what_changes": "the central atom, M", "about": "These values are gathered from the members' own records, and the series may have further members that aren't given here. A pair of members is compared in the methods that have both. The methods disagree on it if two put it in opposite orders, each by more than any stated margin, and it's otherwise too close to tell if one is within that margin. Signs are counted likewise. A percentage is null where the mean size is within the margin. Agreement between methods doesn't show that they're right.", "quantities": [{"quantity": "the vertical ionisation energy, in eV", "methods_and_checks": ["Single points in PySCF, in a triple-zeta basis with diffuse functions (quadruple zeta for CCSD(T)), on ωB97X-D3(BJ) structures, with a shared spin–orbit shift and, unless the value is vertical, zero-point energy. A member may never have been made. The check that follows covers only the members that are marked as within it. On 24 measured vertical ionisation energies of transition metals' compounds (d⁰ and d¹⁰ halides and oxides, metallocenes and two carbonyls), ωB97M-V is off by a mean of 0.22 eV (2.3%), which passes the limit of 5% that was set beforehand, as do its trends."], "members": [{"member": "V(NtBu)Br3", "note": "The double hybrid lies 1.23 eV outside the other functionals' range for this value. Either side may be wrong, as where one determinant describes a species badly. In the reference determinant of B2GP-PLYP-D3(BJ), V(NtBu)Br3⁺ at the neutral's structure is a mixture of spins (⟨S²⟩ is 1.37, against 0.75 for a pure doublet), which makes B2GP-PLYP-D3(BJ) less sure.", "ωB97M-V": 9.81, "PBE0-D3(BJ)": 9.42, "r²SCAN-D4": 9.18, "B2GP-PLYP-D3(BJ)": 11.04}, {"member": "Nb(NtBu)Br3", "ωB97M-V": 9.72, "PBE0-D3(BJ)": 9.35, "r²SCAN-D4": 9.13, "B2GP-PLYP-D3(BJ)": 9.8}, {"member": "Ta(NtBu)Br3", "ωB97M-V": 9.46, "PBE0-D3(BJ)": 9.16, "r²SCAN-D4": 8.96, "B2GP-PLYP-D3(BJ)": 9.57}], "agreement": {"margin": 0.05, "all methods": {"on_each_member's_sign": {"agree": 3, "disagree": 0}, "on_each_pair's_order": {"agree": 2, "disagree": 0, "too_close_to_tell": 1}}, "PBE0-D3(BJ) against ωB97M-V": {"on_each_member's_sign": {"agree": 3, "disagree": 0}, "on_each_pair's_order": {"agree": 3, "disagree": 0}, "mean_difference": -0.353, "mean_absolute_difference_as_percent_of_the_mean_size": 3.7, "mean_absolute_difference_in_changes_between_members_as_percent_of_their_mean_size": 25.7}, "r²SCAN-D4 against ωB97M-V": {"on_each_member's_sign": {"agree": 3, "disagree": 0}, "on_each_pair's_order": {"agree": 2, "disagree": 0, "too_close_to_tell": 1}, "mean_difference": -0.573, "mean_absolute_difference_as_percent_of_the_mean_size": 5.9, "mean_absolute_difference_in_changes_between_members_as_percent_of_their_mean_size": 37.1}, "B2GP-PLYP-D3(BJ) against ωB97M-V": {"on_each_member's_sign": {"agree": 3, "disagree": 0}, "on_each_pair's_order": {"agree": 3, "disagree": 0}, "mean_difference": 0.473, "mean_absolute_difference_as_percent_of_the_mean_size": 4.9, "mean_absolute_difference_in_changes_between_members_as_percent_of_their_mean_size": 328.6}}}, {"quantity": "the adiabatic ionisation energy, in eV", "methods_and_checks": ["Single points in PySCF, in a triple-zeta basis with diffuse functions (quadruple zeta for CCSD(T)), on ωB97X-D3(BJ) structures, with a shared spin–orbit shift and, unless the value is vertical, zero-point energy. A member may never have been made. Each ion has the lowest form that any start reached. Other isomers weren't searched for, and may lie lower. The check that follows covers only the members that are marked as within it. On 23 measured adiabatic ionisation energies of transition metals' compounds (small oxides, carbonyls, Cp compounds and three monofluorides), ωB97M-V is off by a mean of 0.22 eV (2.9%), which passes the limit of 5% that was set beforehand, as do its trends."], "members": [{"member": "V(NtBu)Br3", "ωB97M-V": 9.51, "PBE0-D3(BJ)": 9.16, "r²SCAN-D4": 8.91, "B2GP-PLYP-D3(BJ)": 9.58}, {"member": "Nb(NtBu)Br3", "ωB97M-V": 9.26, "PBE0-D3(BJ)": 8.97, "r²SCAN-D4": 8.79, "B2GP-PLYP-D3(BJ)": 9.34}, {"member": "Ta(NtBu)Br3", "ωB97M-V": 9.01, "PBE0-D3(BJ)": 8.78, "r²SCAN-D4": 8.62, "B2GP-PLYP-D3(BJ)": 9.11}], "agreement": {"margin": 0.05, "all methods": {"on_each_member's_sign": {"agree": 3, "disagree": 0}, "on_each_pair's_order": {"agree": 3, "disagree": 0}}, "PBE0-D3(BJ) against ωB97M-V": {"on_each_member's_sign": {"agree": 3, "disagree": 0}, "on_each_pair's_order": {"agree": 3, "disagree": 0}, "mean_difference": -0.29, "mean_absolute_difference_as_percent_of_the_mean_size": 3.1, "mean_absolute_difference_in_changes_between_members_as_percent_of_their_mean_size": 24.0}, "r²SCAN-D4 against ωB97M-V": {"on_each_member's_sign": {"agree": 3, "disagree": 0}, "on_each_pair's_order": {"agree": 3, "disagree": 0}, "mean_difference": -0.487, "mean_absolute_difference_as_percent_of_the_mean_size": 5.3, "mean_absolute_difference_in_changes_between_members_as_percent_of_their_mean_size": 42.0}, "B2GP-PLYP-D3(BJ) against ωB97M-V": {"on_each_member's_sign": {"agree": 3, "disagree": 0}, "on_each_pair's_order": {"agree": 3, "disagree": 0}, "mean_difference": 0.0833, "mean_absolute_difference_as_percent_of_the_mean_size": 0.9, "mean_absolute_difference_in_changes_between_members_as_percent_of_their_mean_size": 6.0}}}, {"quantity": "the adiabatic electron affinity, in eV", "methods_and_checks": ["Single points in PySCF, in a triple-zeta basis with diffuse functions (quadruple zeta for CCSD(T)), on ωB97X-D3(BJ) structures, with a shared spin–orbit shift and, unless the value is vertical, zero-point energy. A member may never have been made. Each ion has the lowest form that any start reached. Other isomers weren't searched for, and may lie lower. The check that follows covers only the members that are marked as within it. On 36 measured adiabatic electron affinities of transition metals' compounds (mostly oxides and carbonyls, with only two halides), ωB97M-V is off by a mean of 0.20 eV (9.8%), which passes the limit of 12% that was set beforehand, as do its trends."], "members": [{"member": "V(NtBu)Br3", "note": "The double hybrid lies 1.06 eV outside the other functionals' range for this value. Either side may be wrong, as where one determinant describes a species badly. In the reference determinant of B2GP-PLYP-D3(BJ), V(NtBu)Br3⁻ is a mixture of spins (⟨S²⟩ is 1.15, against 0.75 for a pure doublet), which makes B2GP-PLYP-D3(BJ) less sure.", "ωB97M-V": 3.23, "PBE0-D3(BJ)": 2.93, "r²SCAN-D4": 2.57, "B2GP-PLYP-D3(BJ)": 1.51}, {"member": "Nb(NtBu)Br3", "ωB97M-V": 2.01, "PBE0-D3(BJ)": 1.81, "r²SCAN-D4": 1.7, "B2GP-PLYP-D3(BJ)": 1.62}, {"member": "Ta(NtBu)Br3", "ωB97M-V": 1.49, "PBE0-D3(BJ)": 1.32, "r²SCAN-D4": 1.26, "B2GP-PLYP-D3(BJ)": 1.18}], "agreement": {"margin": 0.05, "all methods": {"on_each_member's_sign": {"agree": 3, "disagree": 0}, "on_each_pair's_order": {"agree": 2, "disagree": 1}}, "PBE0-D3(BJ) against ωB97M-V": {"on_each_member's_sign": {"agree": 3, "disagree": 0}, "on_each_pair's_order": {"agree": 3, "disagree": 0}, "mean_difference": -0.223, "mean_absolute_difference_as_percent_of_the_mean_size": 10.0, "mean_absolute_difference_in_changes_between_members_as_percent_of_their_mean_size": 7.5}, "r²SCAN-D4 against ωB97M-V": {"on_each_member's_sign": {"agree": 3, "disagree": 0}, "on_each_pair's_order": {"agree": 3, "disagree": 0}, "mean_difference": -0.4, "mean_absolute_difference_as_percent_of_the_mean_size": 17.8, "mean_absolute_difference_in_changes_between_members_as_percent_of_their_mean_size": 24.7}, "B2GP-PLYP-D3(BJ) against ωB97M-V": {"on_each_member's_sign": {"agree": 3, "disagree": 0}, "on_each_pair's_order": {"agree": 2, "disagree": 1}, "mean_difference": -0.807, "mean_absolute_difference_as_percent_of_the_mean_size": 36.0, "mean_absolute_difference_in_changes_between_members_as_percent_of_their_mean_size": 81.0}}}, {"quantity": "the peak of the total cross section for ionisation by electrons, in Å²", "methods_and_checks": ["The binary-encounter-Bethe (BEB) model, on PySCF's Hartree–Fock orbitals with its threshold moved to DFT's ionisation energy, or on G₀W₀'s levels from ωB97X-D3(BJ). Both have core potentials beyond Ne. On 1 measured peak cross section of a transition metal's compound, BEB on Hartree–Fock's levels is off by 0.30 Å² (2.0%), but that is too few to judge."], "members": [{"member": "V(NtBu)Br3", "BEB on Hartree–Fock's levels": 25.9, "BEB on G₀W₀'s levels": 29.5}, {"member": "Nb(NtBu)Br3", "BEB on Hartree–Fock's levels": 27.1, "BEB on G₀W₀'s levels": 30.8}, {"member": "Ta(NtBu)Br3", "BEB on Hartree–Fock's levels": 27.3, "BEB on G₀W₀'s levels": 30.8}], "agreement": {"BEB on G₀W₀'s levels against BEB on Hartree–Fock's levels": {"on_each_member's_sign": {"agree": 3, "disagree": 0}, "on_each_pair's_order": {"agree": 2, "disagree": 0, "too_close_to_tell": 1}, "mean_difference": 3.6, "mean_absolute_difference_as_percent_of_the_mean_size": 13.4, "mean_absolute_difference_in_changes_between_members_as_percent_of_their_mean_size": 14.3}}}, {"quantity": "the mean static electronic polarisability, in Å³", "methods_and_checks": ["ωB97M-V without its VV10 term, in PySCF, with all electrons in x2c-TZVPPall and diffuse functions. The polarisability is the electronic part alone, from the dipole in small static fields. The check that follows covers only the members that are marked as within it. On 16 measured polarisabilities (of hydrides, halides, three metallocenes and OsO4), ωB97M-V is off by a mean of 0.31 Å³ (3.6%), which passes the limit of 6% that was set beforehand, as do its trends."], "members": [{"member": "V(NtBu)Br3", "ωB97M-V": 24.3}, {"member": "Nb(NtBu)Br3", "ωB97M-V": 24.8}, {"member": "Ta(NtBu)Br3", "ωB97M-V": 24.4}]}]}